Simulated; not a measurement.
{"formula": "RbK2LaCl6", "space_group": "R3", "property": "effective masses", "method": {"name": "r²SCAN+rVV10 without spin–orbit coupling or phonons, as the bare bands' conductivity masses, averaged over each edge's carriers at 300 K", "program": "The DFT code and BoltzTraP2 26.3.1"}, "notes": ["A carrier's mass is the harmonic mean over directions.", "The distance to the next band is the least at one k-point, among the states within 0.1 eV of the edge.", "A density-of-states mass gives the effective density of states at 300 K, and can lie under the conductivity mass where a band isn't parabolic.", "Values are capped at 50 mₑ. A heavier mass is only rough, and the interpolation's noise can make it far too light.", "Coordinates of k are in the reciprocal axes of the conventional cell.", "The remaining notes are on the crystal's structure and ground state.", "The gap of a halide in r²SCAN+rVV10 is typically 25 to 35% too narrow, by our tests."], "caution": "Some of these results are doubtful; see the notes after them.", "values": {"electron_mass_mₑ": "over 50", "electron_masses_by_direction_mₑ": {"in the ab plane": "over 50", "along c": "over 50"}, "electron_density_of_states_mass_mₑ": 39, "effective_density_of_conduction_states_at_300_K_per_cm3": 6.2e+21, "conduction_bottom_at": "zone-boundary point k = (0.5, 0, 0.5)", "distance_to_the_next_conduction_band_eV": 0.07, "hole_mass_mₑ": 42, "hole_masses_by_direction_mₑ": {"in the ab plane": 35, "along c": "over 50"}, "hole_density_of_states_mass_mₑ": 30, "effective_density_of_valence_states_at_300_K_per_cm3": 4.1e+21, "valence_top_at": "near k = (0.67, −0.33, 0.33)", "distance_to_the_next_valence_band_eV": 0.0}, "structure": {"cell": {"a": 7.797, "c": 19.879}, "sites": [["Rb", "3a", 0, 0, 0], ["K", "3a", 0, 0, 0.2101], ["K", "3a", 0, 0, 0.7217], ["La", "3a", 0, 0, 0.5121], ["Cl", "9b", 0.0417, 0.3366, 0.1099], ["Cl", "9b", 0.0644, 0.6766, 0.2698]], "relaxed_in": "r²SCAN+rVV10", "starting_structure": "a calculated one from the Alexandria database"}, "ground_state": {"method": "r²SCAN+rVV10", "program": "dft", "energy_above_hull_meV_per_atom": 71, "magnetic_order": "none"}, "notes_on_the_results": {"notes": ["The conduction band comes within 0.02 eV of its bottom at a point near k = (0.67, −0.33, 0.33) too.", "Electrons, whose edge lies at the zone-boundary point k = (0.5, 0, 0.5): 3700 mₑ in the ab plane and 4200 along c, with a harmonic mean of 3800. Their band comes within 0.02 eV of that edge at a point near k = (0.67, −0.33, 0.33), where the gap counts as direct. Their density-of-states mass, with all bands and valleys, is 39.2 mₑ. At the edge's own wavevector, the next band lies 0.07 eV higher. Among the states within 0.1 eV of the edge, that vertical distance is no smaller.", "Holes, whose edge lies at a point near k = (0.67, −0.33, 0.33): 35.0 mₑ in the ab plane and 68 along c, with a harmonic mean of 41.8. Their density-of-states mass, with all bands and valleys, is 30.1 mₑ. At the edge's own wavevector, the next band lies 0.04 eV lower. Among the states within 0.1 eV of the edge, that vertical distance falls to zero.", "HSE06 puts the conduction bottom at Γ, so the electrons' masses may differ from these.", "A check of the slopes at some points suggests that the interpolation makes the holes about 11% too heavy."], "on_the_method": {"known_error": "We have no test on bands as narrow as its electrons' and holes', whose masses depend strongly on the functional, and whose real carriers often hop as small polarons."}}, "run_times": {"this_property": ["r²SCAN+rVV10 single point with band energies, 2 runs (10 atoms, 3×3×3 k-mesh): 8 s (bands at 1 k-point) and 13 s (bands at 30 k-points) on 4 vCPUs (Intel Xeon).", "r²SCAN+rVV10 single point with band energies, 3 runs (10 atoms, 3×3×3 k-mesh): from 8 s (bands at 51 k-points) to 34 s (bands at 320 k-points) on 16 vCPUs (Intel Xeon), summing to 64 s.", "BoltzTraP2, band interpolation and Boltzmann transport (10 atoms, 16 bands, 49 irreducible k-points): 13 s on 4 vCPUs (Intel Xeon).", "Together these used 19 vCPU-minutes."]}}